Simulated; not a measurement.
{"step": "Al(C2H5)3* → Al(C2H5)2* + C2H5*", "covered_by": "dmap*, 4 in the cell, or 2.2 a nm²", "abbreviations": {"dmap": "1-dimethylamino-2-propoxide, C5H12NO"}, "face": "θ-CuAl₂(001)", "about": "Part of a network of reactions for the thermal atomic layer deposition of CuAl2 on itself. The slab was cut from the crystal at rev-vdW-DF2's lattice (a = 6.044, c = 4.870 Å), and is 7.1 Å thick, with its lowest 55% of atoms held and Al outermost. In rev-vdW-DF2 it had the lowest surface energy of 29 endings of 9 low-index faces that aren't polar, each in its smallest cell, at chemical potentials midway between those of the film's equilibria with its two neighbouring solids. In rev-vdW-DF2's tests of this slab with Cl, CO and an adatom, a finer k-mesh than the energies' moved an energy of adsorption by up to 0.07 eV (5.8%), a wider cell (where the site was the same) by 0.02 eV (1.8%), and more held layers by 0.10 eV (8.0%), where the percentages are of those energies' mean size. The film is taken to be this form of the crystal, though it may grow in another, or be amorphous.", "method": "Plane-wave PAW DFT in our DFT code. rev-vdW-DF2 made the structures and vibrations, from starts that learned potentials proposed, and r²SCAN+rVV10, optB88-vdW and RPBE are single points on those structures. optB88-vdW is close kin to rev-vdW-DF2, so their agreement shows little. RPBE has no dispersion, so it binds large fragments too weakly, to the slab and to each other. A star marks what is adsorbed. Energies are electronic, with no zero-point energy unless they say so. PET-MAD ran with D3 dispersion. The slab is Al80Cu30, with its lowest 60 atoms held, in a cell of 1.83 nm² by 27.5 Å, with a dipole correction. Its k-mesh is 2×2 shifted for structures and 3×3 for energies, which are extrapolated from a Gaussian smearing of 0.2 eV. Each energy had a search for lower electronic states. rev-vdW-DF2's also tested for a magnet, and the other methods have spin only where it found one. In a bond or a structure the slab's atoms are marked (s) and the layer's (l), and z is from the slab's highest atom under the layer alone. Atoms count as bonded within 1.22 times the sum of their covalent radii plus 0.1 Å, and hollows of different stacking aren't told apart. Wavenumbers are with the slab held still, so by the reduced mass the stretch of a bond to one of its atoms is too low, by up to about half where that atom is much the lighter. The layer is held still too, so the stretch of a heavy atom's bond to one of its light atoms can be several times too low. The layer's copies are spectators, and whatever the equation names is added to them. Every structure has that same count, which stay whole on the slab but are arranged anew, and its energy is taken against the layer alone, as its own search arranged it, which needn't be the lowest way. What is added can squeeze the spectators into the rest of a small cell, which can cost more than on a wide face at this coverage. Only a metal atom that is added, bare or in a complex, may bond to spectators, and not if one of its ligands is their like. Any other bond to one counts as another species, and so as another step. Whether such a layer would form, or last at a process's temperature, isn't tested here. Each reactant and product is at its lowest found, in a cell of its own with the whole layer. But Al(C2H5)3* was sought by landing the free molecule, so a lower form may lie behind a barrier. A path may pass through such a form, and the values still count from the given one.", "the_layer_alone_in_rev-vdW-DF2": {"copies_by_their_bonds": {"N to 1 Al; O to 2 Al": 2, "O to 2 Al": 1, "N to 1 Al; O to 1 Al": 1}, "it_rebuilds_the_face": "It moves atoms of the slab by up to about 0.8 Å."}, "search": "The learned potential PET-MAD began 18 scans and 40 guesses with the bonds half made, tried tops in 80 further arrangements of the spectators, and refined the lowest. DFT tried 4 of its lowest paths, and a lower one may exist. Moves between sites, of the spectators too, are taken to be faster than the step.", "known_errors": ["Against 15 barriers of small molecules on Ru, Rh, Ir and NiAl, derived from measurements (three are those of functionals that match molecular beams, one of them RPBE), the mean absolute error was 0.41 eV (46% of the mean size) in rev-vdW-DF2, 0.50 (55%) in r²SCAN+rVV10, 0.35 (39%) in optB88-vdW and 0.16 (18%) in RPBE. On average rev-vdW-DF2 put the 7 from the gas 0.56 eV (77%) too low, the 5 splittings on the surface 0.29 eV (31%) too low and the 3 recombinations 0.28 eV (22%) too high. In rev-vdW-DF2, 29 differences between them of over 0.2 eV (0.87 on average) were 58% off, and 86% had the right sign. So rev-vdW-DF2 missed our pass mark (0.2 eV and 25%, with differences under 50% off and 85% right in sign). RPBE met it. Trends between faces are barely tested. No measured case had a halogen, a precursor or a large ligand, or was on Mo or a silicide.", "In all 26 whole reactions that were checked against tabulated enthalpies (of metal halides, carbonyls and RuO₄), all four methods put the way from the gaseous precursor to the film too far uphill, by a mean 1.6 to 1.9 eV a molecule (47% to 57% of the mean size). Their spread doesn't show this error, and how it's shared among the steps is unknown.", "That check is of clean faces. Among spectators only two values were checked, water's binding among O on Ru and CO's barrier to burning among O on Rh (with 0.44 of a layer, against the measured 0.5), and the mean absolute error was 0.18 eV (20% of the mean size) in rev-vdW-DF2, 0.33 (37%) in r²SCAN+rVV10, 0.18 (21%) in optB88-vdW and 0.27 (30%) in RPBE. These are too few for a pass.", "A lower arrangement may exist. A fragment that is no step's reactant has seldom had such a start.", "Of 161 random states and tops on covered faces, a search twice as long from another seed found one lower by over 0.1 eV for 29 (18%), by 1.12 eV at most, and only a higher one for 25. It found one for 1 of the 2 that had none.", "In 14 random cases with no spin in the narrower cells, VASP's r²SCAN+rVV10 gave the saddles' heights over their two ends within 0.008 eV of this program's on average (1.0% of their mean size), and 0.04 eV at worst."], "outcome": "The top is a saddle that was converged on DFT's forces, with a negative curvature along its mode. DFT relaxations from its two sides gave the structures before and after it. Those could stop at 0.05 eV/Å, so either may be a shelf and no true minimum.", "top_above_the_reactants_eV": {"covered": {"rev-vdW-DF2": 0.99, "r²SCAN+rVV10": 1.37, "optB88-vdW": 0.91, "RPBE": 1.01, "range": "0.46 eV, 43% of their mean size (0.46 eV without RPBE)"}, "clean": {"rev-vdW-DF2": 0.15, "r²SCAN+rVV10": 0.05, "optB88-vdW": 0.23, "RPBE": 0.27}}, "top_above_the_free_molecule_eV": {"covered": {"rev-vdW-DF2": -0.07, "r²SCAN+rVV10": 0.12, "optB88-vdW": -0.37, "RPBE": 1.24, "range": "1.61 eV, 358% of their mean size (0.49 eV without RPBE)", "signs": "differ"}, "clean": {"rev-vdW-DF2": -1.08, "r²SCAN+rVV10": -1.29, "optB88-vdW": -1.07, "RPBE": 0.25}}, "rise_of_the_top_from_the_clean_face_eV": {"rev-vdW-DF2": 1.01, "r²SCAN+rVV10": 1.41, "optB88-vdW": 0.7, "RPBE": 0.99, "range": "0.71 eV, 69% of their mean size (0.71 eV without RPBE)", "signs": "agree"}, "rates": {"about": "By transition-state theory, at kT/h over the highest in free energy of the top and the two sides, with no tunnelling, diffusion or count of equivalent paths. Where two fragments meet, a constant is per site, and is to be multiplied by both coverages. The adsorbate's atoms vibrate harmonically on a rigid slab, with imaginary modes and those under 50 cm⁻¹ raised to that, which understates the entropy of what is loosely bound. They leave out the layer's own vibrations and the entropy of its arrangements. The products apart have no energy here, so no rise to them is counted.", "°C": [200, 300, 400], "forward": {"rev-vdW-DF2_zero_point_change_to_the_top_eV": -0.01, "rev-vdW-DF2_prefactor_over_the_top_at_300_°C_per_s": "4.5e+11", "log10_rate_constant_per_s": {"rev-vdW-DF2": [1.2, 3.0, 4.3], "r²SCAN+rVV10": [-2.9, -0.3, 1.4], "optB88-vdW": [2.1, 3.8, 4.9], "RPBE": [1.0, 2.9, 4.2], "range": [5.0, 4.1, 3.5], "range_without_RPBE": [5.0, 4.1, 3.5]}}, "from_the_gas": {"about": "Of an ideal gas that is trapped at every collision, and then either leaves or takes this step, on 15 sites a nm². It assumes a free way to where the path begins, which may be a ready hole in the layer, so the real chance may be orders of magnitude lower.", "collisions_per_site_and_s_at_10_Pa": [7600.0, 6900.0, 6300.0], "log10_chance_per_collision_if_the_way_in_is_free": {"rev-vdW-DF2": [-7.6, -7.5, -7.5], "r²SCAN+rVV10": [-9.6, -9.2, -8.9], "optB88-vdW": [-4.4, -4.9, -5.2], "RPBE": [-21.6, -19.1, -17.3], "range": [17.2, 14.2, 12.1], "range_without_RPBE": [5.2, 4.3, 3.7]}}}, "in_rev-vdW-DF2": {"apart": {"Al(C2H5)3*": "it lies clear of the slab; Al to a spectator's N"}, "along_the_path": {"before": {"eV_against_the_top_on_the_structures_mesh": -0.15, "parting_Al1–C9_Å": 2.24, "bonded": "Al to 2 Al; C to 1 Al"}, "top": {"eV_against_the_top_on_the_structures_mesh": 0.0, "parting_Al1–C9_Å": 2.88, "bonded": "Al to 1 Al; C to 1 Al"}, "after": {"eV_against_the_top_on_the_structures_mesh": -0.48, "parting_Al1–C9_Å": 3.81, "bonded": "Al to 2 Al; C to 1 Al; Al to a spectator's O"}}, "at_the_top": {"bonds_to_the_slab_Å": {"Al1–Al(s)": [2.58], "C9–Al(s)": [2.05]}, "own_bonds_Å": {"Al1–C2": 2.0, "C2–C5": 1.54, "C9–C12": 1.53, "Al1–C16": 1.99, "C16–C19": 1.53}, "bader_charge_e": "not given, as its basins were doubtful", "work_function_eV": {"the_layer_alone": 2.15, "with_it": 2.81}, "wavenumbers_cm-1": "71i 62 83 95 99 103 124 143 158 170 195 203 216 244 258 260 298 375 421 496 556 575 596 609 889 896 909 923 933 945 979 987 992 1160 1164 1175 1195 1209 1213 1343 1355 1361 1390 1396 1400 1429 1435 1439 1442 1452 1452 2835 2886 2895 2899 2907 2921 2934 2939 2953 2953 2963 2967 2973 2981 2994", "to_the_nearest_spectators_Å": ["H10–H(l) 2.12", "H17–H(l) 2.23", "H6–H(l) 2.64"], "structure_Å": "Al1 0.00 0.00 1.89; C2 -1.26 1.40 2.58; H3 -0.97 2.33 2.06; H4 -2.27 1.19 2.18; C5 -1.33 1.64 4.09; H6 -2.04 2.45 4.35; H7 -0.35 1.93 4.50; H8 -1.65 0.75 4.65; C9 1.82 2.23 2.01; H10 2.92 2.11 1.98; H11 1.52 1.35 2.63; C12 1.43 3.49 2.77; H13 1.74 3.46 3.84; H14 0.35 3.68 2.76; H15 1.91 4.38 2.32; C16 1.04 -1.18 3.11; H17 2.07 -1.16 2.71; H18 0.69 -2.21 2.91; C19 1.07 -0.90 4.62; H20 0.06 -0.94 5.07; H21 1.48 0.10 4.85; H22 1.69 -1.63 5.17; Al(s) 0.45 -0.57 -0.58; Al(s) 1.45 2.13 -0.01; H(l) 3.98 3.79 2.70; H(l) 3.70 -2.60 2.23; H(l) -3.19 4.71 3.61"}}, "notes": ["Al(C2H5)3* is bound differently on the clean face (Al to 2 Al; C to 1 Al), so the two faces' values are of unlike states.", "Some of the clean face's values are from a cell of another width.", "In RPBE the reactant lies above the free molecule at this structure, so barriers and rates from that state mean little there."], "doubts": ["The barrier to getting through the layer from the gas has no estimate here, and may be what limits this step.", "Some of these results are doubtful; see the notes after them."], "notes_on_the_results": {"doubts": ["Al(C2H5)3*, with the layer, moves an atom of the slab by about 0.81 Å, so it doesn't simply lie on the face as that was cut.", "On PET-MAD 9 of 56 starts of Al(C2H5)3* broke up, so it may split where it reaches the slab, as most of those starts put it in a ready hole in the layer. Its state is only the lowest that stayed whole."]}, "run_times": ["a search for a fragment's layers with the learned potential PET-MAD (300 atoms): 11,188 s on 16 vCPUs (AMD EPYC).", "anneals by molecular dynamics, and relaxations with a learned potential, and not DFT (186 atoms): 157 s on one shared H100.", "relaxations with a learned potential, and not DFT (186 atoms): 2 s on one shared H100.", "rev-vdW-DF2 relaxation of a slab in our DFT code, 5 runs (186 atoms): 207 to 419 s each on 16 vCPUs (AMD EPYC).", "rev-vdW-DF2 single point on a slab in our DFT code, with a search for lower electronic states, 2 runs (186 atoms): 115 to 308 s each on 16 vCPUs (AMD EPYC, Intel Xeon).", "a search for a fragment's poses with the learned potential PET-MAD (132 atoms): 2,181 s on 16 vCPUs (AMD EPYC).", "a search for a step's saddles with the learned potential PET-MAD, 2 runs (132 to 208 atoms): 1,616 to 4,959 s each on 16 vCPUs (AMD EPYC).", "a search for a fragment's poses among spectators with the learned potential PET-MAD (208 atoms): 3,521 s on 16 vCPUs (Intel Xeon).", "rev-vdW-DF2 search for a saddle and its ends in our DFT code, with the learned potential PET-MAD choosing the steps (208 atoms): 3,186 s on 16 vCPUs (Intel Xeon).", "r²SCAN+rVV10 single point on a slab in our DFT code, with a search for lower electronic states (186 atoms): 252 s on 16 vCPUs (AMD EPYC).", "optB88-vdW single point on a slab in our DFT code, with a search for lower electronic states (186 atoms): 106 s on 16 vCPUs (AMD EPYC).", "RPBE single point on a slab in our DFT code, with a search for lower electronic states (186 atoms): 84 s on 16 vCPUs (AMD EPYC).", "rev-vdW-DF2 single point on a slab in our DFT code, with a search for lower electronic states (208 atoms): 188 s on 32 vCPUs (AMD EPYC).", "r²SCAN+rVV10 single point on a slab in our DFT code, with a search for lower electronic states (208 atoms): 164 s on 32 vCPUs (AMD EPYC).", "optB88-vdW single point on a slab in our DFT code, with a search for lower electronic states (208 atoms): 102 s on 32 vCPUs (Intel Xeon).", "RPBE single point on a slab in our DFT code, with a search for lower electronic states (208 atoms): 143 s on 32 vCPUs (Intel Xeon).", "rev-vdW-DF2 force constants of an adsorbate by finite differences in our DFT code, 4 runs (208 atoms): 1,155 to 2,234 s each on 16 vCPUs (AMD EPYC, Intel Xeon)."]}